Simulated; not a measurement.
{"formula": "SrYSe2F", "space_group": "P4/nmm", "property": "orbital make-up of the electronic states", "method": {"name": "r²SCAN, with Löwdin's projections of the states", "program": "our DFT code", "known_error": "In our tests on 61 crystals, our DFT code and VASP agreed within 0.05 eV on a centre and 1 point on a share nine times in ten, but another choice of orbitals often changes a share by 10 to 60% of itself, and typically moves a centre by 0.1 eV, or by 0.3 for an early metal's d and 0.7 for a metal's p."}, "notes": ["Our DFT code projects the states on free atoms' orbitals, made orthogonal by Löwdin's method, and our own script averages over energy, so counts and shares are approximate.", "A shell's centre is the mean energy of the middle 80% of its filled states, over all its element's atoms, and its marks are the means around their 10% and 90% points. Its count includes its share of the bonds, so a formally empty shell has one too.", "What a shell has below the lowest energy that is counted, as in the 2s bands of N, O and F, is left out, so its count can be short.", "Energies are from the valence-band top, and states are counted down to −12 eV. A shell may have gaps between its marks, so its centre is a mean and needn't be a level. Weight in a distant band can pull a mark far out, and the centre too.", "The shares of the highest filled and the lowest empty state are means over any states that are degenerate with them. Those within 0.3 eV can differ, since a flatter band nearby can outweigh that state.", "The rest of the states lies in shells that aren't named, such as most elements' outer s, or in no orbital, as between the atoms. Most metals' empty p shells aren't projected on, so their neighbours' counts and shares take in part of that weight.", "The empty d shell of Sr is projected on for the shares, and not for the counts.", "The d shells of Sr and Y are wide enough to take in part of the neighbours' states, so their weight in the filled states can be too high.", "These states are calculated without spin–orbit coupling, which would split Se 4p."], "caution": "The crystal's structure or ground state is in some doubt; see the notes after the results.", "values": {"filled_shells": {"Y 4d": {"electrons_per_atom": 1.6, "centre_eV": -2.46, "lower_mark_eV": -5.4, "upper_mark_eV": -0.7}, "Se 4p": {"electrons_per_atom": 4.9, "centre_eV": -1.85, "lower_mark_eV": -3.8, "upper_mark_eV": -0.4}, "F 2p": {"electrons_per_atom": 5.8, "centre_eV": -4.24, "lower_mark_eV": -4.7, "upper_mark_eV": -3.7}}, "shares_within_0.3_eV_of_the_valence_band_top_percent": {"Se 4p": 83, "Y 4d": 9, "Sr 4d": 6, "F 2p": 1, "the rest": 1}, "shares_within_0.3_eV_of_the_conduction_band_bottom_percent": {"Y 4d": 92, "Se 4p": 4, "the rest": 4}, "shares_of_the_highest_filled_state_percent": {"Se 4p": 83, "Y 4d": 8, "Sr 4d": 7, "F 2p": 1, "the rest": 1}, "shares_of_the_lowest_empty_state_percent": {"Y 4d": 96, "the rest": 3}}, "structure": {"origin_choice": 2, "cell": {"a": 4.103, "c": 14.429}, "sites": [["Sr", "2c", 0.25, 0.25, 0.0973], ["Y", "2c", 0.25, 0.25, 0.6223], ["Se", "2c", 0.25, 0.25, 0.4094], ["Se", "2c", 0.25, 0.25, 0.8025], ["F", "2a", 0.75, 0.25, 0]], "relaxed_in": "r²SCAN", "starting_structure": "a calculated one from the Alexandria database"}, "ground_state": {"method": "r²SCAN", "program": "our DFT code", "energy_above_hull_meV_per_atom": 93, "magnetic_order": "none"}, "notes_on_the_results": {"notes": ["The remaining notes are on the crystal's structure and ground state.", "In r²SCAN, a gap as narrow as this crystal's is often half the real one, or less."]}, "run_times": {"this_property": ["Our DFT code, r²SCAN single point with density of states, 2 runs (10 atoms, 147 k-points, 784-point k-mesh for the density of states): 12 to 15 s each on 16 vCPUs (AMD EPYC).", "Of these, the runs added for the analysis of the shells (methods run: r²SCAN) used 4.0 vCPU-minutes.", "Of these, the runs added for the analysis of the band edges (methods run: r²SCAN) used 3.2 vCPU-minutes.", "A calculation may also rest on runs that weren't added for it."]}}